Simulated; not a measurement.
{"formula": "VPd2Pt8", "space_group": "C2/m", "property": "relaxed structure and formation energy", "method": {"name": "r²SCAN", "program": "dft", "known_error": "On magnetic metals in our tests, it missed measured formation enthalpies by 0.08 eV per atom and volumes by 2% on average. Its competing phases and elements may have used any of our builds. Put on one zero, their energies agreed within 0.13 meV per atom in nine of ten, but about one magnetic run in fifty ended in another state."}, "notes": ["A learned potential took the relaxation's first steps, and DFT finished it. No distortion of lower symmetry was looked for, except any that an order of spins or orbitals brings, so the crystal may be unstable against one.", "The values with spin–orbit coupling rest on a further run, with no atom moved and the spins started along c. All the others leave it out.", "The hull is built from a list of measured and predicted phases of these elements, in the same method. Most of those were relaxed by a learned potential and then loosely by DFT, which in a few left the potential's cell as it was.", "In our tests the cohesive energies of 22 transition metals missed by 0.4 eV per atom on average, and a compound carries its elements' errors in proportion.", "The states at the Fermi level are averaged over about 0.1 eV.", "A label such as Pt1 counts that element's sites, in the structure's order.", "The formation energy is relative to bcc V, fcc Pd (ferromagnetic in r²SCAN, unlike the real metal; the moments lower that metal by about 10 meV per Pd atom) and fcc Pt.", "Our list of phases has no other structure of this formula, so none was compared."], "caution": "Some of these results are doubtful; see the notes after them.", "structure": {"cell": {"a": 14.123, "b": 3.893, "c": 6.215, "beta": 105.34}, "sites": [["V", "2a", 0, 0, 0], ["Pd", "4i", 0.276, 0, 0.3681], ["Pt", "4i", 0.0887, 0, 0.4371], ["Pt", "4i", 0.1791, 0, 0.9111], ["Pt", "4i", 0.3685, 0, 0.8286], ["Pt", "4i", 0.4554, 0, 0.269]], "relaxed_in": "r²SCAN", "before_relaxation": {"source": "a calculated one from the Alexandria database", "space_group": "C2/m", "cell": {"a": 14.235, "b": 3.925, "c": 6.259, "beta": 105.34}, "sites": [["V", "2a", 0, 0, 0], ["Pd", "4i", 0.2755, 0, 0.3676], ["Pt", "4i", 0.0886, 0, 0.4383], ["Pt", "4i", 0.1789, 0, 0.9108], ["Pt", "4i", 0.3686, 0, 0.8287], ["Pt", "4i", 0.4555, 0, 0.2685]]}}, "values": {"formation_energy_eV_per_atom": -0.242, "energy_above_hull_meV_per_atom": 4, "cohesive_energy_eV_per_atom": 5.54, "band_gap_eV": 0.0, "states_at_fermi_level_per_eV_per_atom": 1.17, "unenhanced_sommerfeld_coefficient_mJ_per_K2_per_mol_of_atoms": 2.76, "density_g_per_cm3": 18.39, "volume_Å3_per_atom": 14.98, "magnetic_order": "ferrimagnetic", "kind_of_order_is_decided_in_this_method": false, "net_moment_μB_per_formula_unit": 0.03, "formation_energy_with_spin_orbit_eV_per_atom": -0.235, "band_gap_with_spin_orbit_eV": 0.0, "states_at_fermi_level_with_spin_orbit_per_eV_per_atom": 1.13, "dimensions_of_bonding": 3, "is_polar": false, "nearest_neighbours_Å": {"V–Pt": 2.67, "Pt–Pt": 2.69, "Pd–Pt": 2.76}, "neighbours": {"V": "12 Pt at 2.67 to 2.75 Å [cuboctahedron]", "Pd": "10 Pt at 2.76 to 2.85 Å and 2 Pd at 2.77 Å [cuboctahedron]", "Pt1": "1 V at 2.67 Å, 8 Pt at 2.72 to 2.88 Å and 3 Pd (2 at 2.77 and 1 at 2.79 Å) [cuboctahedron]", "Pt2": "8 Pt at 2.73 to 2.88 Å, 1 V at 2.73 Å and 3 Pd (2 at 2.79 and 1 at 2.81 Å) [cuboctahedron]", "Pt3": "7 Pt at 2.69 to 2.85 Å, 2 V at 2.71 Å and 3 Pd (1 at 2.81 and 2 at 2.85 Å) [cuboctahedron]", "Pt4": "9 Pt at 2.69 to 2.85 Å, 2 V at 2.75 Å and 1 Pd at 2.76 Å [cuboctahedron]"}, "shortest_distances_of_other_pairs_Å": {"V–V": 3.89, "V–Pd": 3.96}, "lowest_mixture_of_other_formulas": [{"formula": "VPdPt6", "space_group": "P4/mmm", "share_of_atoms": 0.485, "formation_energy_eV_per_atom": -0.323, "structure_is_from": "Alexandria"}, {"formula": "VPt8", "space_group": "I4/mmm", "share_of_atoms": 0.273, "formation_energy_eV_per_atom": -0.294, "structure_is_from": "the Materials Project"}, {"formula": "PdPt", "space_group": "R-3m", "share_of_atoms": 0.242, "formation_energy_eV_per_atom": -0.04, "structure_is_from": "the Materials Project"}], "energy_above_that_mixture_meV_per_atom": 4}, "notes_on_the_results": {"notes": ["The magnetic order is undecided, since the lowest states are too close to rank with confidence. DFT often gives a metal weak moments that the real one lacks, so this one's may not be real."]}, "run_times": {"relaxation_and_ground_state": ["The learned potential PET-OMat, first guess at the structure, which DFT may not use (11 atoms): 12 s on 4 vCPUs (AMD EPYC).", "r²SCAN single point, 2 runs (11 atoms): 14 s (200 k-points, light settings) and 24 s (72 k-points, spin-polarised) on 4 vCPUs (Intel Xeon).", "r²SCAN single point, 12 runs: from 14 s (11 atoms, 240 k-points, spin-polarised, light settings) to 2.2 min (22 atoms, 320 k-points, spin-polarised) on 16 vCPUs (AMD EPYC), summing to 7.2 min.", "r²SCAN relaxation, 3 runs (11 atoms, 225 k-points): from 12 s (4 steps) to 29 s (spin-polarised, 5 steps) on 16 vCPUs (AMD EPYC), summing to 69 s.", "r²SCAN single point, 3 runs (22 atoms, spin-polarised, light settings): from 76 s (120 k-points) to 2.4 min (144 k-points) on 16 vCPUs (AMD EPYC), summing to 5.5 min.", "r²SCAN single point with band energies (11 atoms, 640 k-points, bands at 372 k-points, spin-polarised): 63 s on 16 vCPUs (AMD EPYC).", "r²SCAN single point with density of states (11 atoms, 135 k-points, 1,080-point k-mesh for the density of states, spin-polarised): 24 s on 16 vCPUs (AMD EPYC).", "r²SCAN+SOC single point with density of states (11 atoms, 135 k-points, 1,080-point k-mesh for the density of states): 2.7 min on 16 vCPUs (Intel Xeon).", "Together these used 4.8 vCPU-hours."]}}